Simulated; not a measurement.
{"formula": "RuIrO4", "space_group": "Cmmm", "property": "surface energy and work function", "of": {"face": "(1 0 0)", "termination": "O, with RuIrO2 at 1.22 Å beneath it as cut"}, "method": {"name": "r²SCAN on a slab", "program": "dft", "known_error": "In our r²SCAN tests on four faces of Fe and Ni, work functions were 0.25 to 1.0 eV too low, and Fe's mean surface energy matched measurement; other magnets' are untested."}, "notes": ["The slab was started in the crystal's magnetic order, and no other was tried at the face.", "The surface stress is rough: in our test on one face of a metal, it went from 0.8 to 1.9 N/m with the mesh and the thickness.", "The moments are sizes, for each element's outermost atoms, however deep those lie. Each is within a sphere whose radius is about 0.4 of its atom's shortest bond, so a change in that bond at the face changes the value by that alone.", "The cut breaks 10.1 Ir–O (1.96 Å) bonds per nm², for the two new faces together.", "The slab is bare and stoichiometric. A learned potential (PET-OMat) chose its cut and starting positions, from which r²SCAN relaxed it. A reconstruction may have been missed, and no other thickness was tried.", "The values leave out spin–orbit coupling.", "The remaining notes are on the crystal's structure and ground state.", "Without a U, r²SCAN can turn an insulating oxide or halide with moments into a metal.", "The magnetic orders were compared without spin–orbit coupling, which is strong on Ru, and can change which is lowest.", "r²SCAN can give a metal moments that are too large, or that the real one lacks, and can choose the wrong order."], "values": {"surface_energy_J_per_m2": 1.64, "work_function_eV": 5.68, "tensile_surface_stress_averaged_over_directions_N_per_m": 0.4, "outer_atoms_move_out_from_slab_middle_A": {"O": -0.03}, "moment_within_spheres_of_topmost_atoms_μB": {"Ru": {"least": 0.71, "greatest": 1.06}}, "their_moment_within_spheres_in_the_crystal_μB": {"Ru": 0.5}}, "structure": {"cell": {"a": 6.348, "b": 6.344, "c": 3.137}, "sites": [["Ru", "2a", 0, 0, 0], ["Ir", "2c", 0.5, 0, 0.5], ["O", "4h", 0.1919, 0, 0.5], ["O", "4i", 0, 0.307, 0]], "relaxed_in": "r²SCAN", "starting_structure": "a calculated one from the Open Quantum Materials Database", "slab": {"atoms": 48, "thickness_A": 12.7, "surface_cell": {"a": 6.27, "b": 7.08, "gamma": 63.7}}}, "ground_state": {"method": "r²SCAN", "program": "dft", "energy_above_hull_meV_per_atom": 0, "magnetic_order": "antiferromagnetic"}, "run_times": {"this_property": ["The learned potential PET-OMat, first guess at the structure, which DFT may not use (12 atoms): 9 s on 4 vCPUs (Intel Xeon).", "The learned potential PET-OMat, screening and relaxations of candidate slabs, 3 runs (at most 96 atoms): from 55 s (1 face) to 6.2 min (13 faces) on 16 vCPUs, summing to 8.3 min.", "r²SCAN relaxation in a fixed cell, 3 runs (spin-polarised, cell with vacuum): from 82 s (48 atoms, 36 k-points, 5 steps) to 3.5 min (48 atoms, 36 k-points, 12 steps) on 16 vCPUs (AMD EPYC), summing to 7.1 min.", "r²SCAN single point, 6 runs (spin-polarised): from 36 s (12 atoms, 1,500 k-points) to 3.7 min (36 atoms, 100 k-points, cell with vacuum) on 16 vCPUs (AMD EPYC), summing to 9.4 min.", "Together these used 6.6 vCPU-hours.", "These runs were for 3 cuts of its faces together."]}}